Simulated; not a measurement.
{"fragment": "Rh(CH2CHCHCH2)Cp", "formula": "RhC9H11", "abbreviations": {"Cp": "cyclopentadienyl, C5H5"}, "face": "Rh(211)", "about": "Part of a network of reactions for the thermal atomic layer deposition of Rh on itself. The slab was cut from the crystal at rev-vdW-DF2's lattice (a = 3.811 Å), and is 8.4 Å thick, with its lowest 50% of atoms held. It has (111) terraces three atoms wide, between (100) steps. In rev-vdW-DF2's tests of this slab with Cl, CO and an adatom, a finer k-mesh than the energies' moved an energy of adsorption by up to 0.02 eV (1.3%), a wider cell (where the site was the same) by 0.006 eV (0.4%), and more held layers by 0.03 eV (1.7%), where the percentages are of those energies' mean size. The clean slab has no moment in rev-vdW-DF2, but r²SCAN+rVV10 has a magnetic state that is 2 meV an atom lower, which isn't used.", "method": "Plane-wave PAW DFT. rev-vdW-DF2 made the structures and vibrations, from starts that learned potentials proposed, and r²SCAN+rVV10, optB88-vdW and RPBE are single points on those structures. optB88-vdW is close kin to rev-vdW-DF2, so their agreement shows little, and RPBE has no dispersion, so it binds large fragments too weakly. A star marks what is adsorbed. Each fragment is alone in its cell on a clean face, where a film that grows is crowded and rough. Energies are electronic, with no zero-point energy unless they say so. The slab is Rh120, with its lowest 60 atoms held, in a cell of 1.78 nm² by 27.5 Å, with a dipole correction. Its k-mesh is 2×2 shifted for structures and 2×2 shifted for energies, which are extrapolated from a Gaussian smearing of 0.2 eV. Each energy had a search for lower electronic states. rev-vdW-DF2's also tested for a magnet, and the other methods have spin only where it found one. Free molecules and solids were relaxed in rev-vdW-DF2 too, in cells and meshes of their own, and each method has one cutoff for them and the slab. Atoms count as bonded within 1.22 times the sum of their covalent radii plus 0.1 Å, and hollows of different stacking aren't told apart. Wavenumbers are with the slab held still, so by the reduced mass the stretch of a bond to one of its atoms is too low, by up to about half where that atom is much the lighter.", "search": "The learned potential PET-MAD relaxed 112 starts, which were made by bringing the free molecule down onto the face, and as that could put its centre on the slab, 24 more that were docked. It then tried 96 changes to the lowest. Another learned potential relaxed 144 more starts. DFT relaxed 3 of the proposed structures.", "known_errors": ["Against 9 binding energies of H, O and small molecules on Ru, Rh and Ir, derived from measurements, the mean absolute error was 0.33 eV (29% of the mean size) in rev-vdW-DF2, 0.49 (43%) in r²SCAN+rVV10, 0.33 (29%) in optB88-vdW and 0.29 (25%) in RPBE. In rev-vdW-DF2, all of them were too strong. RPBE's error is mostly that of NH₃ and two alkanes, which it binds too weakly or not at all. In rev-vdW-DF2, 7 differences between them of over 0.2 eV (0.61 on average) were 25% off, and 100% had the right sign. So rev-vdW-DF2 missed our pass mark (0.2 eV and 25%, with differences under 50% off and 85% right in sign). Trends between faces are barely tested. No measured case had a halogen, a precursor or a large ligand, or was on Mo or a compound.", "In all 26 whole reactions that were checked against tabulated enthalpies (of metal halides, carbonyls and RuO₄), all four methods put the way from the gaseous precursor to the film too far uphill, by a mean 1.6 to 1.9 eV a molecule (47% to 57% of the mean size). Their spread doesn't show this error, and how it's shared among the steps is unknown.", "A random 75 early fragments were searched again, about three times as hard and from another seed. In rev-vdW-DF2 that found a state over 0.1 eV lower (3% of a mean formation energy) in 6 of them, by at most 0.8 eV. The larger ones among them had had about 50 to 65 starts on PET-MAD, where later ones have 112."], "first_starts_that_became_something_else_on_PET-MAD": {"Rh(CH2CHCCH2)(Cp)* + H*": 3, "Rh(CH2CHCHCH2)* + (Cp)*": 2}, "adsorption_energy_eV": {"reaction": "Rh(CH2CHCHCH2)Cp(g) → Rh(CH2CHCHCH2)(Cp)*", "rev-vdW-DF2": -3.84, "r²SCAN+rVV10": -4.38, "optB88-vdW": -3.79, "RPBE": -1.25, "range": "3.13 eV, 94% of their mean size (0.59 eV without RPBE)", "signs": "agree"}, "formation_energy_eV": {"reaction": "Rh(solid) + 9 CH4(g) → Rh(CH2CHCHCH2)(Cp)* + 12.5 H2(g)", "rev-vdW-DF2": 7.05, "r²SCAN+rVV10": 7.74, "optB88-vdW": 7.11, "RPBE": 10.52, "range": "3.47 eV, 43% of their mean size (0.69 eV without RPBE)", "signs": "agree"}, "desorption": {"about": "Whole, by detailed balance with an ideal gas, assuming that every collision sticks with no barrier, on 15 sites a nm². It may react sooner. The adsorbate's atoms vibrate harmonically on a rigid slab, with imaginary modes and those under 50 cm⁻¹ raised to that, which understates the entropy of what is loosely bound.", "°C": [200, 300, 400], "rev-vdW-DF2_zero_point_change_on_adsorbing_eV": -0.15, "free_energy_of_adsorption_at_10_Pa_eV": {"rev-vdW-DF2": [-2.57, -2.29, -2.02], "r²SCAN+rVV10": [-3.11, -2.83, -2.55], "optB88-vdW": [-2.52, -2.24, -1.96], "RPBE": [0.01, 0.3, 0.57]}, "log10_rate_constant_per_s": {"rev-vdW-DF2": [-23.7, -16.5, -11.4], "r²SCAN+rVV10": [-29.4, -21.2, -15.5], "optB88-vdW": [-23.1, -16.0, -11.1], "RPBE": [3.9, 6.3, 7.9], "range": [33.3, 27.5, 23.4], "range_without_RPBE": [6.3, 5.2, 4.4]}}, "in_rev-vdW-DF2": {"bonded": "Rh to 5 Rh; C to 2 Rh; C to 1 Rh (×4)", "bonds_to_the_slab_Å": {"Rh1–Rh(s)": [2.59, 2.6, 2.69, 2.69, 2.69], "C2–Rh(s)": [2.17, 2.33], "C5–Rh(s)": [2.28], "C7–Rh(s)": [2.2], "C12–Rh(s)": [2.14], "C14–Rh(s)": [2.22]}, "own_bonds_Å": {"C2–C5": 1.45, "C5–C7": 1.44, "Rh1–C9": 2.12, "C7–C9": 1.47, "C12–C14": 1.47, "C14–C16": 1.43, "Rh1–C18": 2.37, "C16–C18": 1.41, "Rh1–C20": 2.21, "C12–C20": 1.46, "C18–C20": 1.44}, "bader_charge_e": -0.22, "bader_charges_e": {"Rh1": 0.2, "C2": -0.2, "C5": -0.09, "C7": -0.05, "C9": -0.1, "C12": -0.1, "C14": -0.14, "C16": -0.02, "C18": -0.08, "C20": -0.09}, "work_function_eV": {"clean": 5.14, "with_it": 4.51}, "d_band_centre_of_the_bonded_atoms_when_clean_eV": -1.72, "largest_move_of_a_slab_atom_Å": 0.21, "wavenumbers_cm-1": "59 85 100 115 121 141 146 164 186 193 263 282 322 331 337 420 454 542 552 561 583 624 676 725 753 772 799 819 829 848 865 921 923 962 967 977 996 1011 1034 1047 1059 1128 1212 1214 1270 1294 1332 1356 1358 1375 1383 1408 2598 2802 2920 2968 2984 2993 3009 3069 3090 3112 3126", "poses_and_their_eV_above_it_on_the_structures_mesh": [["Rh to 5 Rh; C to 2 Rh; C to 1 Rh (×4)", 0.0], ["Rh to 5 Rh; C to 2 Rh; H to 1 Rh; C to 1 Rh (×4)", 0.0], ["Rh to 3 Rh; C to 1 Rh (×2)", 0.69]], "structure_Å": "Rh1 0.00 0.00 0.80; C2 3.33 3.61 1.76; H3 3.88 4.31 2.41; H4 3.68 2.56 1.99; C5 1.90 3.81 1.63; H6 1.54 4.83 1.83; C7 0.86 2.82 1.52; H8 -0.15 3.25 1.54; C9 0.93 1.45 2.03; H10 0.29 1.36 2.92; H11 1.96 1.11 2.26; C12 -1.74 -2.09 2.18; H13 -2.76 -2.16 2.57; C14 -0.91 -3.28 1.94; H15 -1.28 -4.31 2.17; C16 0.45 -2.91 2.14; H17 1.31 -3.57 2.03; C18 0.51 -1.55 2.52; H19 1.41 -1.07 2.91; C20 -0.83 -1.02 2.58; H21 -1.16 -0.20 3.22; Rh(s) -0.21 1.39 -1.38; Rh(s) 0.35 -1.30 -1.41; Rh(s) 2.19 0.46 -0.68; Rh(s) -2.39 0.94 0.02; Rh(s) -1.92 -1.73 0.08; Rh(s) 4.06 2.22 0.04; Rh(s) 3.58 4.88 0.03; Rh(s) 1.59 3.14 -0.53; Rh(s) -1.32 -4.36 0.05"}, "run_times": ["a search for a fragment's poses with the learned potential PET-MAD (141 atoms): 1,648 s on 16 vCPUs (AMD EPYC).", "relaxations with a learned potential, and not DFT (141 atoms): 36 s on one shared H100.", "rev-vdW-DF2 relaxation of a slab, 4 runs (120 to 141 atoms): 124 to 1,523 s each on 16 vCPUs (AMD EPYC).", "rev-vdW-DF2 single point on a slab, with a search for lower electronic states, 3 runs (120 to 141 atoms): 92 to 717 s each on 16 vCPUs (AMD EPYC).", "r²SCAN+rVV10 single point on a slab, with a search for lower electronic states, 2 runs (120 to 141 atoms): 231 to 320 s each on 16 vCPUs (AMD EPYC).", "optB88-vdW single point on a slab, with a search for lower electronic states, 2 runs (120 to 141 atoms): 150 to 291 s each on 16 vCPUs (AMD EPYC, Intel Xeon).", "RPBE single point on a slab, with a search for lower electronic states, 2 runs (120 to 141 atoms): 76 to 103 s each on 16 vCPUs (AMD EPYC, Intel Xeon).", "rev-vdW-DF2 force constants of an adsorbate by finite differences in the DFT code, 4 runs (141 atoms): 1,717 to 5,661 s each on 16 vCPUs (AMD EPYC, Intel Xeon)."]}